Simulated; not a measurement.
{"formula": "NbRuPd2", "space_group": "Pmma", "property": "Bader charges", "method": {"name": "r²SCAN, with Bader's analysis of the density", "program": "our DFT code", "known_error": "In our tests on over 100 crystals, our DFT code's and VASP's mean charges of an element differed by 0.01 e in the median, and by about 0.3 e at most, in perchlorates, where our DFT code's match a calculation with all the electrons."}, "notes": ["A Bader charge is not an oxidation state: in a salt it's usually smaller, and in an alloy it also counts how the atoms share the space.", "Our own script averages the atoms' charges, and gives any maximum of the density on a bond between two like atoms of a non-metal or metalloid to those atoms.", "Electrons between the atoms, as in an electride, count as an atom's unless the density has a maximum there."], "values": {"mean_charges_e": {"Nb": 1.33, "Ru": -0.65, "Pd": -0.34}, "mean_basin_volumes_Å3": {"Nb": 12.7, "Ru": 16.9, "Pd": 15.5}}, "structure": {"cell": {"a": 3.907, "b": 3.774, "c": 8.217}, "sites": [["Nb", "2e", 0.25, 0, 0.1386], ["Ru", "2f", 0.25, 0.5, 0.8731], ["Pd", "2e", 0.25, 0, 0.6319], ["Pd", "2f", 0.25, 0.5, 0.3742]], "relaxed_in": "r²SCAN", "starting_structure": "a calculated one from the Alexandria database"}, "ground_state": {"method": "r²SCAN", "program": "our DFT code", "energy_above_hull_meV_per_atom": 76, "magnetic_order": "none"}, "run_times": {"this_property": ["Our DFT code, r²SCAN single point with Bader charges (8 atoms, 720 k-points): 57 s on 4 vCPUs (Intel Xeon)."]}}